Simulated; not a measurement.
{"formula": "Rb2BeTiSe4", "space_group": "Fddd", "property": "Bader charges", "method": {"name": "r²SCAN+rVV10, with Bader's analysis of the density", "program": "our DFT code", "known_error": "In our tests on over 100 crystals, our DFT code's and VASP's mean charges of an element differed by 0.01 e in the median, and by about 0.3 e at most, in perchlorates, where our DFT code's match a calculation with all the electrons."}, "notes": ["A Bader charge is not an oxidation state: in a salt it's usually smaller, and in an alloy it also counts how the atoms share the space.", "Our own script averages the atoms' charges, and gives any maximum of the density on a bond between two like atoms of a non-metal or metalloid to those atoms.", "The remaining notes are on the crystal's structure and ground state.", "The gap in r²SCAN+rVV10 is typically 20 to 30% too narrow, by our tests."], "structure": {"origin_choice": 2, "cell": {"a": 5.677, "b": 13.623, "c": 24.41}, "sites": [["Rb", "16g", 0.125, 0.125, 0.4471], ["Be", "8a", 0.125, 0.125, 0.125], ["Ti", "8b", 0.125, 0.125, 0.625], ["Se", "32h", 0.112, 0.2794, 0.3219]], "relaxed_in": "r²SCAN+rVV10", "starting_structure": "a calculated one from the Alexandria database"}, "values": {"mean_charges_e": {"Rb": 0.83, "Be": 1.62, "Ti": 1.64, "Se": -1.23}, "mean_basin_volumes_Å3": {"Rb": 29.5, "Be": 2.5, "Ti": 10.7, "Se": 41.0}}, "ground_state": {"method": "r²SCAN+rVV10", "program": "our DFT code", "energy_above_hull_meV_per_atom": 0, "magnetic_order": "none"}, "run_times": {"this_property": ["Our DFT code, r²SCAN+rVV10 single point with Bader charges (16 atoms, 80 k-points): 94 s on 4 vCPUs (Intel Xeon)."]}}